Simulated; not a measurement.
{"material": "amorphous Al₅₀La₅₀ oxide", "family": "amorphous high-κ oxides", "design": {"base": "Al", "second": "La", "second_percent": 50, "third": null, "third_percent": 0, "fourth": null, "fourth_percent": 0, "nitrogen": 0}, "nominal_atomic_percent": {"Al": 20.0, "La": 20.0, "O": 60.0}, "method": "One cell of this glass, which learned potentials quenched from the melt and DFT then relaxed. One cell's values scatter about the glass's. Springs kept the hot anions from pairing. So fast a quench leaves more disorder than a real glass has, and the composition may really crystallise or unmix. VASP then calculated the cells in r²SCAN+rVV10 at one k-point, without spin. A cell counts as relaxed if no force is over 0.15 eV/Å. A learned potential proposes how the ions follow a strain or a field, and directions in which it slides are pinned. That can leave one cell's modulus a fifth too high. The moduli are Voigt's averages, an upper bound. Neighbours are counted within 1.32 times the cation's usual distance to its three nearest anions, and their means are over the cations. The mean bond length averages each kind of bond's median. The formation energy is from the elements' crystals and molecules, whose runs had their own cutoff and k-meshes, with no correction. The electrons' responses are plain r²SCAN's. The spectrum is of independent electrons on a finer mesh, with the empty bands raised by HSE06's shift. Tauc's line is fitted where α is 30,000 to 200,000 per cm, and no gap is given where it ends well below the cells' lowest transitions. The index is at 633 nm, from ε∞ in a finite field, with that spectrum's dispersion.", "check_against_measurements": {"summary": "Against measurements on dense films and bulk glasses of oxides and oxynitrides, this method's mean error, and its root-mean-square error in a change, were: density 1% low and 5% (45 cases); Young's modulus 18% low and 21% (29 cases); index 1% high and 3% (34 cases); dielectric constant κ 3% low and 37% (76 cases); Tauc gap 13% low and 23% (31 cases, and 1 with no value). Over amorphous materials of all sorts, they were 1% high and 2% for 50 bond lengths, and 1% high and 13% for 53 coordination numbers. No formation energy or thermal conductivity was compared.", "properties": {"density": {"bar": "met", "least_change_taken_as_resolved": "12%"}, "Young's modulus": {"bar": "missed, with an error in a change of 21% (23% among films), against a bar of 11% and 64% for predicting no change", "least_change_taken_as_resolved": "26%"}, "refractive index": {"bar": "missed, with an error in a change of 4.1% among films, against a bar of 3.5% and 19% for predicting no change", "least_change_taken_as_resolved": "7%"}, "dielectric constant κ": {"bar": "missed, with an error in a change of 37% (45% among films), against a bar of 15% and 90% for predicting no change", "least_change_taken_as_resolved": "57%"}, "Tauc gap": {"bar": "missed, with an error in a change of 23%, against a bar of 9% and 39% for predicting no change", "least_change_taken_as_resolved": "26%"}, "mean bond length": {"bar": "missed, with an error in a change of 2.7% among films, against a bar of 2% and 22% for predicting no change", "least_change_taken_as_resolved": "4%"}, "mean coordination number": {"bar": "missed, with an error in a change of 13% (15% among films), against a bar of 10% and 69% for predicting no change", "least_change_taken_as_resolved": "17%"}}}, "known_limit": "In the comparison with measurements, five of nine films with much La or Zr had a calculated κ of 1.6 to 1.8 times the measured one, though two of LaLuO₃ had a third too little. So a rise in κ that comes from adding either may not be real.", "atoms_in_the_cell": {"Al": 20, "La": 20, "O": 60}, "density_g_per_cm3": 5.217, "youngs_modulus_gpa": 104.104, "mean_coordination": 5.825, "mean_bond_length_angstrom": 2.239, "formation_energy_ev_per_atom": -3.491, "static_dielectric_constant": 19.266, "refractive_index": 1.934, "tauc_gap_ev": 5.383, "bulk_modulus_gpa": 95.228, "shear_modulus_gpa": 39.499, "electronic_dielectric_constant": 3.649, "hse06_gap_between_levels_at_gamma_ev": 4.711, "failures": [], "structure_from_the_learned_potential": {"cubic_cell_side_angstrom": 11.115, "positions_angstrom": {"Al": [[5.678, 0.729, 9.266], [8.966, 4.894, 3.449], [5.978, 5.22, 4.921], [2.371, 7.891, 5.675], [8.381, 3.093, 9.554], [2.674, 10.737, 4.067], [0.921, 2.072, 4.587], [0.287, 10.49, 10.668], [6.511, 2.011, 1.023], [0.089, 0.058, 2.431], [3.395, 7.416, 11.072], [6.055, 8.687, 9.794], [9.4, 2.527, 1.445], [0.647, 2.166, 9.705], [7.201, 9.115, 3.62], [8.004, 6.868, 5.296], [1.204, 8.608, 2.077], [1.375, 2.671, 1.319], [1.85, 4.981, 9.104], [5.443, 0.677, 3.753]], "La": [[6.506, 9.843, 6.73], [0.536, 7.83, 8.513], [10.281, 4.534, 6.59], [10.764, 5.364, 0.055], [2.638, 10.532, 7.778], [3.346, 2.638, 6.498], [8.686, 0.94, 4.002], [8.024, 6.332, 8.854], [1.254, 5.663, 3.682], [3.967, 3.295, 2.876], [4.56, 6.343, 7.564], [10.221, 0.618, 7.485], [10.484, 8.635, 5.144], [8.197, 10.72, 0.158], [6.785, 2.543, 6.732], [4.33, 7.486, 3.165], [6.47, 5.676, 0.818], [3.392, 10.935, 0.527], [9.138, 7.793, 1.558], [4.173, 3.346, 10.225]], "O": [[8.783, 5.495, 1.756], [6.199, 6.839, 5.605], [3.199, 9.442, 5.138], [8.782, 3.113, 2.965], [0.299, 7.05, 1.681], [0.963, 0.999, 11.069], [11.025, 9.709, 1.145], [10.505, 4.673, 4.308], [1.298, 1.483, 8.181], [9.716, 0.823, 1.738], [9.92, 10.588, 9.761], [5.251, 0.674, 7.392], [4.3, 6.356, 1.022], [7.746, 4.934, 4.823], [8.525, 4.665, 10.356], [10.57, 2.12, 5.584], [5.223, 4.315, 6.241], [6.192, 10.357, 4.361], [9.163, 6.908, 3.888], [3.104, 2.146, 0.979], [8.108, 2.216, 0.246], [8.008, 8.753, 5.186], [2.314, 6.464, 9.982], [8.361, 3.879, 7.808], [2.875, 8.147, 7.428], [9.902, 7.252, 10.082], [8.083, 0.542, 6.378], [5.06, 2.003, 4.835], [2.036, 3.469, 4.855], [5.584, 3.471, 0.98], [3.906, 1.006, 9.523], [6.251, 7.921, 8.216], [8.234, 9.846, 2.435], [7.262, 8.039, 10.9], [5.249, 5.167, 3.347], [0.273, 5.351, 8.529], [6.748, 2.204, 9.105], [3.15, 4.391, 8.128], [0.863, 1.732, 2.835], [4.395, 8.675, 10.296], [5.641, 5.35, 9.599], [1.611, 3.604, 10.201], [10.523, 10.71, 4.015], [1.368, 8.076, 3.817], [3.965, 0.242, 2.989], [2.088, 0.835, 5.238], [3.331, 6.536, 5.065], [6.591, 1.36, 2.628], [10.043, 2.368, 9.258], [6.528, 7.772, 2.748], [0.346, 9.797, 7.089], [0.794, 7.071, 6.144], [1.983, 4.228, 2.022], [9.056, 6.699, 6.739], [5.838, 0.685, 0.087], [10.845, 3.21, 0.844], [2.745, 8.458, 1.241], [1.689, 10.36, 2.631], [1.611, 9.745, 9.796], [6.616, 10.31, 9.26]]}}, "structure_relaxed_by_dft": {"cubic_cell_side_angstrom": 11.084, "positions_angstrom": {"Al": [[5.64, 0.728, 9.223], [8.95, 4.898, 3.44], [5.958, 5.21, 4.907], [2.379, 7.897, 5.645], [8.339, 3.083, 9.527], [2.681, 10.716, 4.048], [0.901, 2.07, 4.592], [0.277, 10.438, 10.64], [6.483, 1.997, 1.016], [0.084, 0.062, 2.415], [3.381, 7.402, 11.037], [6.04, 8.664, 9.753], [9.359, 2.524, 1.427], [0.624, 2.157, 9.703], [7.201, 9.073, 3.596], [7.984, 6.85, 5.295], [1.221, 8.596, 2.087], [1.364, 2.663, 1.33], [1.847, 4.953, 9.07], [5.439, 0.657, 3.719]], "La": [[6.439, 9.803, 6.683], [0.541, 7.803, 8.487], [10.248, 4.523, 6.566], [10.792, 5.347, 0.075], [2.626, 10.524, 7.757], [3.355, 2.62, 6.482], [8.679, 0.949, 4.004], [8.035, 6.327, 8.859], [1.262, 5.661, 3.713], [3.946, 3.283, 2.876], [4.532, 6.333, 7.544], [10.18, 0.614, 7.476], [10.453, 8.601, 5.134], [8.15, 10.693, 0.156], [6.778, 2.537, 6.698], [4.327, 7.483, 3.162], [6.45, 5.659, 0.849], [3.366, 10.912, 0.514], [9.137, 7.777, 1.525], [4.188, 3.356, 10.187]], "O": [[8.786, 5.488, 1.748], [6.179, 6.837, 5.578], [3.242, 9.434, 5.121], [8.749, 3.119, 2.946], [0.334, 7.033, 1.715], [0.958, 0.973, 11.051], [10.998, 9.668, 1.15], [10.484, 4.645, 4.295], [1.276, 1.476, 8.171], [9.683, 0.821, 1.721], [9.876, 10.53, 9.737], [5.213, 0.666, 7.357], [4.271, 6.336, 1.03], [7.728, 4.925, 4.826], [8.501, 4.649, 10.338], [10.509, 2.112, 5.573], [5.213, 4.303, 6.226], [6.155, 10.287, 4.32], [9.138, 6.88, 3.886], [3.083, 2.158, 0.986], [8.068, 2.21, 0.229], [7.992, 8.732, 5.174], [2.307, 6.437, 9.946], [8.338, 3.858, 7.786], [2.885, 8.151, 7.401], [9.907, 7.226, 10.091], [8.043, 0.533, 6.344], [5.061, 1.992, 4.797], [1.999, 3.47, 4.886], [5.565, 3.459, 1.0], [3.868, 1.006, 9.477], [6.246, 7.888, 8.18], [8.237, 9.801, 2.416], [7.253, 8.019, 10.856], [5.24, 5.152, 3.327], [0.269, 5.321, 8.499], [6.682, 2.226, 9.077], [3.147, 4.369, 8.096], [0.841, 1.735, 2.838], [4.382, 8.654, 10.254], [5.6, 5.335, 9.587], [1.603, 3.592, 10.174], [10.494, 10.668, 4.003], [1.406, 8.083, 3.834], [3.956, 0.25, 2.953], [2.078, 0.833, 5.223], [3.342, 6.526, 5.056], [6.607, 1.318, 2.602], [9.992, 2.338, 9.238], [6.524, 7.731, 2.719], [0.316, 9.76, 7.063], [0.815, 7.042, 6.131], [1.939, 4.232, 2.029], [9.043, 6.697, 6.738], [5.791, 0.687, 0.072], [10.812, 3.17, 0.8], [2.756, 8.453, 1.243], [1.683, 10.345, 2.623], [1.605, 9.7, 9.771], [6.583, 10.284, 9.215]]}}, "run_times": ["melt and quench on the learned potential PET-MAD-S 1.6 (with VASP's single points, to correct its pressure), 6 runs (100 atoms): 3,581 to 4,133 s each on 4 vCPUs (Intel Xeon).", "r²SCAN+rVV10 relaxation in VASP, 6 runs (100 atoms): 363 to 1,317 s each on 16 vCPUs (AMD EPYC, Intel Xeon).", "r²SCAN response to a field in VASP, 4 runs (100 atoms): 1,412 to 2,972 s each on 16 vCPUs (AMD EPYC, Intel Xeon).", "r²SCAN+rVV10 force constants in VASP, 4 runs (100 atoms): 551 to 1,227 s each on 16 vCPUs (AMD EPYC, Intel Xeon).", "r²SCAN+rVV10 elastic constants in VASP, 6 runs (100 atoms): 739 to 1,664 s each on 16 vCPUs (AMD EPYC).", "HSE06 levels in VASP, 4 runs (100 atoms): 163 to 341 s each on 16 vCPUs (AMD EPYC, Intel Xeon).", "r²SCAN optical spectrum in VASP, 4 runs (100 atoms): 434 to 813 s each on 16 vCPUs (AMD EPYC, Intel Xeon)."]}